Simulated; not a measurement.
{"formula": "Cu2ZnSiTe2S2", "space_group": "Fmm2", "property": "elastic stiffness", "method": {"name": "r²SCAN, from the stresses under strains of about 1% with the atoms relaxed, at 0 K", "program": "dft", "known_error": "In our tests of r²SCAN on semiconductors and insulators without moments, the bulk modulus was typically 6% from the measured one (167 crystals), and the shear modulus 4%, mostly too high (57)."}, "notes": ["The constants are the independent ones, in Voigt's notation, with x along a and y in the plane of a and b.", "The first three moduli are a polycrystal's, as Hill's means of Reuss's and Voigt's bounds, and they give the sound speeds and the Debye temperature. The hydrostatic bulk modulus is a single crystal's, in the limit of zero pressure. The minimum conductivity is Cahill's estimate of what vibrations alone would carry in the same solid fully disordered, at high temperature, and isn't the crystal's.", "An elastically stable crystal can still have unstable vibrations.", "The values leave out spin–orbit coupling.", "The remaining notes are on the crystal's structure and ground state.", "r²SCAN puts Cu's and Ag's filled d levels too high, so such a compound's gap is typically 0.6 to 1.1 eV too narrow, and can close."], "structure": {"cell": {"a": 7.853, "b": 8.047, "c": 11.154}, "sites": [["Cu", "8b", 0.25, 0.25, 0], ["Zn", "4a", 0, 0, 0.2111], ["Si", "4a", 0, 0, 0.7118], ["Te", "8c", 0, 0.2424, 0.852], ["S", "8d", 0.2293, 0, 0.5991]], "relaxed_in": "r²SCAN", "starting_structure": "a calculated one from the Open Quantum Materials Database"}, "values": {"bulk_modulus_GPa": 66.6, "shear_modulus_GPa": 30.7, "young_modulus_GPa": 79.8, "poisson_ratio": 0.3, "elastically_stable": true, "elastic_constants_GPa": {"C11": 106, "C12": 28.7, "C13": 54.4, "C22": 131, "C23": 51.6, "C33": 94.6, "C44": 38.6, "C55": 41.6, "C66": 18.6}, "density_g_per_cm3": 5.09, "hydrostatic_bulk_modulus_GPa": 66.5, "bulk_modulus_bounds_GPa": [66.5, 66.8], "shear_modulus_bounds_GPa": [28.4, 32.9], "universal_anisotropy_index": 0.79, "bulk_over_shear_modulus": 2.17, "young_moduli_along_x_y_z_GPa": [74.9, 103, 55.7], "linear_compressibilities_along_x_y_z_per_TPa": [5.73, 4.48, 4.83], "longitudinal_sound_speed_km_per_s": 4.6, "transverse_sound_speed_km_per_s": 2.45, "mean_sound_speed_km_per_s": 2.74, "debye_temperature_K": 291, "minimum_lattice_thermal_conductivity_W_per_m_K": 0.67}, "ground_state": {"method": "r²SCAN", "program": "dft", "energy_above_hull_meV_per_atom": 81, "magnetic_order": "none"}, "run_times": {"this_property": ["r²SCAN relaxation in a fixed cell for the elastic constants, 7 runs (8 atoms, 288 k-points): from 14 s (3 steps) to 29 s (5 steps) on 16 vCPUs (AMD EPYC), summing to 2.7 min."]}}